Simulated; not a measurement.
{"material": "amorphous Zr₀.₉Al₀.₁O₁.₁₉N₀.₅₁ on GaN", "family": "amorphous insulators on GaN and silicon carbide", "design": {"channel": "GaN", "host": "Zr", "guest": "Al", "share": 0.1, "nitrogen": 0.3}, "what": "one periodic stack of amorphous Zr₀.₉Al₀.₁O₁.₁₉N₀.₅₁ and GaN(0001), with two interfaces", "formula": "Al4Ga120Zr36H18N142O54", "method": "Quenched from the melt with the learned potential PET-MAD, and partly relaxed in r²SCAN with the channel's inner planes held. The barriers use this stack's line-up, HSE06 edges for the channel, and dielectric-dependent PBE0 edges for the vibrating glass. The channel is two mirrored halves, whose backs are capped with hydrogen and face each other across a gap.", "check_against_measurements": {"summary": "Barriers for holes were compared with 18 photoemission values from three groups, mostly of simple oxides on GaN. A change of insulator within one group's values was 0.63 eV off, against 1.03 eV for predicting no change, but among the metal oxides alone it was hardly better than predicting no change. Barriers for electrons failed the same check (1.6 eV off, no better than no change), and oxynitrides, the interface's own dipole and the other properties are unchecked.", "properties": {"barrier for holes": {"bar": "missed, with an error in a change of 0.63 eV, where 0.5 was allowed and predicting no change gives 1.03", "least_change_taken_as_resolved": "0.65 eV"}}, "failed": {"barrier for electrons": "an error in a change of 1.63 eV, against a bar of 0.50 and 1.60 for predicting no change"}}, "known_limit": "Against 12 measured cases on GaN and SiC, ten of this method's conduction edges were within about 0.8 eV, as often high as low. MgO's was about 3 eV too low, and that of an oxide of Al and Ti 1.5 eV too high. So a change in the barrier for electrons between insulators was no better than predicting none.", "caveats": ["By our own rule, a cell is partly crystallised if its cations' strongest Bragg peak is over half a perfect crystal's. Glassy ones have 0.15 to 0.4 of it, and some lie between.", "The hybrid's gaps of these glasses can miss those of real films by about 2 eV either way. Silica's is 9.9 eV against a measured 8.9 (Afanas'ev and Stesmans, 2000), and MgO's barriers on GaN are 2.3 eV for holes and 0.1 for electrons, against a measured 1.2 and 2.8 (Supardan and colleagues, 2019)."], "against_photoemission": "This very pair wasn't compared. In the check's ZrO₂ on GaN, the insulator's conduction edge over the channel's valence edge is 0.32 eV below one group's measured value, and the barrier for holes is 0.75 eV above one group's measured value. Nitrogen moves the valence edge, and this design may miss by another amount.", "quench_ps": 13.8, "partly_crystallised": false, "strongest_bragg_peak_of_the_cations": 0.31, "barriers_ev": {"electrons": 0.558, "holes": 0.106}, "r2scan_gap_at_one_k_point_ev": 2.16, "largest_force_left_ev_angstrom": 0.043, "structure_from_learned_potential": {"lattice_angstrom": [[9.567, 5.524, 0.0], [-9.567, 5.524, 0.0], [0.0, 0.0, 44.652]], "sites_fractional": [["Ga", 0.9968, 0.4985, 0.6248], ["Ga", 0.1657, 0.831, 0.6306], ["Ga", 0.9998, 0.9962, 0.6296], ["Ga", 0.1661, 0.3286, 0.6285], ["Ga", 0.3273, 0.6609, 0.6288], ["Ga", 0.3317, 0.1619, 0.6272], ["Ga", 0.4946, 0.4968, 0.6279], ["Ga", 0.6661, 0.8337, 0.6268], ["Ga", 0.4977, 0.9967, 0.629], ["Ga", 0.6643, 0.3301, 0.6264], ["Ga", 0.8302, 0.6647, 0.6266], ["Ga", 0.8318, 0.1626, 0.6274], ["N", 0.1648, 0.6663, 0.6137], ["N", 0.3308, 0.9955, 0.6142], ["N", 0.1646, 0.1622, 0.6141], ["N", 0.3286, 0.4965, 0.6136], ["N", 0.4958, 0.8283, 0.6148], ["N", 0.4967, 0.3306, 0.6135], ["N", 0.6626, 0.6645, 0.6135], ["N", 0.835, 0.9987, 0.6139], ["N", 0.665, 0.1615, 0.6136], ["N", 0.8297, 0.4986, 0.6126], ["N", 1.0, 0.8313, 0.6142], ["N", 0.9996, 0.33, 0.6142], ["Ga", 0.1673, 0.6678, 0.5701], ["Ga", 0.3328, 0.999, 0.5704], ["Ga", 0.1663, 0.1659, 0.5703], ["Ga", 0.3327, 0.4997, 0.5701], ["Ga", 0.4991, 0.8326, 0.5705], ["Ga", 0.4993, 0.333, 0.5699], ["Ga", 0.666, 0.6662, 0.5699], ["Ga", 0.8342, 0.9999, 0.57], ["Ga", 0.6662, 0.1654, 0.57], ["Ga", 0.8326, 0.5001, 0.5693], ["Ga", 0.0009, 0.8336, 0.5705], ["Ga", 0.0005, 0.3325, 0.57], ["N", 0.0, 0.5, 0.5559], ["N", 0.1667, 0.8333, 0.5559], ["N", 0.0, 0.0, 0.5559], ["N", 0.1667, 0.3333, 0.5559], ["N", 0.3333, 0.6667, 0.5559], ["N", 0.3333, 0.1667, 0.5559], ["N", 0.5, 0.5, 0.5559], ["N", 0.6667, 0.8333, 0.5559], ["N", 0.5, 0.0, 0.5559], ["N", 0.6667, 0.3333, 0.5559], ["N", 0.8333, 0.6667, 0.5559], ["N", 0.8333, 0.1667, 0.5559], ["Ga", 0.0, 0.5, 0.512], ["Ga", 0.1667, 0.8333, 0.512], ["Ga", 0.0, 0.0, 0.512], ["Ga", 0.1667, 0.3333, 0.512], ["Ga", 0.3333, 0.6667, 0.512], ["Ga", 0.3333, 0.1667, 0.512], ["Ga", 0.5, 0.5, 0.512], ["Ga", 0.6667, 0.8333, 0.512], ["Ga", 0.5, 0.0, 0.512], ["Ga", 0.6667, 0.3333, 0.512], ["Ga", 0.8333, 0.6667, 0.512], ["Ga", 0.8333, 0.1667, 0.512], ["N", 0.1667, 0.6667, 0.4977], ["N", 0.3333, 1.0, 0.4977], ["N", 0.1667, 0.1667, 0.4977], ["N", 0.3333, 0.5, 0.4977], ["N", 0.5, 0.8333, 0.4977], ["N", 0.5, 0.3333, 0.4977], ["N", 0.6667, 0.6667, 0.4977], ["N", 0.8333, 1.0, 0.4977], ["N", 0.6667, 0.1667, 0.4977], ["N", 0.8333, 0.5, 0.4977], ["N", 0.0, 0.8333, 0.4977], ["N", 1.0, 0.3333, 0.4977], ["Ga", 0.1667, 0.6667, 0.4539], ["Ga", 0.3333, 1.0, 0.4539], ["Ga", 0.1667, 0.1667, 0.4539], ["Ga", 0.3333, 0.5, 0.4539], ["Ga", 0.5, 0.8333, 0.4539], ["Ga", 0.5, 0.3333, 0.4539], ["Ga", 0.6667, 0.6667, 0.4539], ["Ga", 0.8333, 1.0, 0.4539], ["Ga", 0.6667, 0.1667, 0.4539], ["Ga", 0.8333, 0.5, 0.4539], ["Ga", 0.0, 0.8333, 0.4539], ["Ga", 1.0, 0.3333, 0.4539], ["N", 0.0, 0.5, 0.4395], ["N", 0.1667, 0.8333, 0.4395], ["N", 0.0, 0.0, 0.4395], ["N", 0.1667, 0.3333, 0.4395], ["N", 0.3333, 0.6667, 0.4395], ["N", 0.3333, 0.1667, 0.4395], ["N", 0.5, 0.5, 0.4395], ["N", 0.6667, 0.8333, 0.4395], ["N", 0.5, 0.0, 0.4395], ["N", 0.6667, 0.3333, 0.4395], ["N", 0.8333, 0.6667, 0.4395], ["N", 0.8333, 0.1667, 0.4395], ["Ga", 0.0, 0.5, 0.3957], ["Ga", 0.1667, 0.8333, 0.3957], ["Ga", 0.0, 0.0, 0.3957], ["Ga", 0.1667, 0.3333, 0.3957], ["Ga", 0.3333, 0.6667, 0.3957], ["Ga", 0.3333, 0.1667, 0.3957], ["Ga", 0.5, 0.5, 0.3957], ["Ga", 0.6667, 0.8333, 0.3957], ["Ga", 0.5, 0.0, 0.3957], ["Ga", 0.6667, 0.3333, 0.3957], ["Ga", 0.8333, 0.6667, 0.3957], ["Ga", 0.8333, 0.1667, 0.3957], ["N", 0.1667, 0.6667, 0.3814], ["N", 0.3333, 1.0, 0.3814], ["N", 0.1667, 0.1667, 0.3814], ["N", 0.3333, 0.5, 0.3814], ["N", 0.5, 0.8333, 0.3814], ["N", 0.5, 0.3333, 0.3814], ["N", 0.6667, 0.6667, 0.3814], ["N", 0.8333, 1.0, 0.3814], ["N", 0.6667, 0.1667, 0.3814], ["N", 0.8333, 0.5, 0.3814], ["N", 0.0, 0.8333, 0.3814], ["N", 1.0, 0.3333, 0.3814], ["H", 0.3333, 1.0, 0.3585], ["H", 0.1667, 0.1667, 0.3585], ["H", 0.3333, 0.5, 0.3585], ["H", 0.5, 0.8333, 0.3585], ["H", 0.6667, 0.6667, 0.3585], ["H", 0.6667, 0.1667, 0.3585], ["H", 0.8333, 0.5, 0.3585], ["H", 0.0, 0.8333, 0.3585], ["H", 1.0, 0.3333, 0.3585], ["Ga", 0.0015, 0.5072, 0.9954], ["Ga", 0.1707, 0.8383, 0.9988], ["Ga", 0.0031, 0.0048, 0.9974], ["Ga", 0.1703, 0.3381, 0.0011], ["Ga", 0.3367, 0.6713, 0.9995], ["Ga", 0.3345, 0.1754, 0.998], ["Ga", 0.5022, 0.5023, 0.0004], ["Ga", 0.6677, 0.8361, 0.0001], ["Ga", 0.5035, 0.008, 0.0025], ["Ga", 0.6726, 0.3417, 0.0018], ["Ga", 0.8339, 0.6721, 0.0021], ["Ga", 0.8358, 0.1712, 0.0007], ["N", 0.1674, 0.6698, 0.0129], ["N", 0.3328, 0.0062, 0.0139], ["N", 0.1669, 0.1699, 0.014], ["N", 0.3364, 0.5051, 0.0143], ["N", 0.5034, 0.8388, 0.0145], ["N", 0.5011, 0.3366, 0.0149], ["N", 0.6665, 0.6701, 0.0148], ["N", 0.8363, 0.0028, 0.0134], ["N", 0.6719, 0.1728, 0.0153], ["N", 0.8405, 0.508, 0.0144], ["N", 0.0044, 0.8393, 0.0134], ["N", 0.0026, 0.3415, 0.0131], ["Ga", 0.166, 0.6666, 0.0571], ["Ga", 0.3324, 0.0008, 0.0579], ["Ga", 0.1667, 0.1665, 0.0577], ["Ga", 0.334, 0.5009, 0.0581], ["Ga", 0.5005, 0.8336, 0.0582], ["Ga", 0.4995, 0.3332, 0.0582], ["Ga", 0.6663, 0.6669, 0.0585], ["Ga", 0.8343, 0.0003, 0.0576], ["Ga", 0.6677, 0.1675, 0.0588], ["Ga", 0.8353, 0.5011, 0.0581], ["Ga", 0.0015, 0.835, 0.0577], ["Ga", 0.0004, 0.3354, 0.0575], ["N", 0.0, 0.5, 0.0725], ["N", 0.1667, 0.8333, 0.0725], ["N", 0.0, 0.0, 0.0725], ["N", 0.1667, 0.3333, 0.0725], ["N", 0.3333, 0.6667, 0.0725], ["N", 0.3333, 0.1667, 0.0725], ["N", 0.5, 0.5, 0.0725], ["N", 0.6667, 0.8333, 0.0725], ["N", 0.5, 0.0, 0.0725], ["N", 0.6667, 0.3333, 0.0725], ["N", 0.8333, 0.6667, 0.0725], ["N", 0.8333, 0.1667, 0.0725], ["Ga", 0.0, 0.5, 0.1163], ["Ga", 0.1667, 0.8333, 0.1163], ["Ga", 0.0, 0.0, 0.1163], ["Ga", 0.1667, 0.3333, 0.1163], ["Ga", 0.3333, 0.6667, 0.1163], ["Ga", 0.3333, 0.1667, 0.1163], ["Ga", 0.5, 0.5, 0.1163], ["Ga", 0.6667, 0.8333, 0.1163], ["Ga", 0.5, 0.0, 0.1163], ["Ga", 0.6667, 0.3333, 0.1163], ["Ga", 0.8333, 0.6667, 0.1163], ["Ga", 0.8333, 0.1667, 0.1163], ["N", 0.1667, 0.6667, 0.1307], ["N", 0.3333, 1.0, 0.1307], ["N", 0.1667, 0.1667, 0.1307], ["N", 0.3333, 0.5, 0.1307], ["N", 0.5, 0.8333, 0.1307], ["N", 0.5, 0.3333, 0.1307], ["N", 0.6667, 0.6667, 0.1307], ["N", 0.8333, 1.0, 0.1307], ["N", 0.6667, 0.1667, 0.1307], ["N", 0.8333, 0.5, 0.1307], ["N", 0.0, 0.8333, 0.1307], ["N", 1.0, 0.3333, 0.1307], ["Ga", 0.1667, 0.6667, 0.1745], ["Ga", 0.3333, 1.0, 0.1745], ["Ga", 0.1667, 0.1667, 0.1745], ["Ga", 0.3333, 0.5, 0.1745], ["Ga", 0.5, 0.8333, 0.1745], ["Ga", 0.5, 0.3333, 0.1745], ["Ga", 0.6667, 0.6667, 0.1745], ["Ga", 0.8333, 1.0, 0.1745], ["Ga", 0.6667, 0.1667, 0.1745], ["Ga", 0.8333, 0.5, 0.1745], ["Ga", 0.0, 0.8333, 0.1745], ["Ga", 1.0, 0.3333, 0.1745], ["N", 0.0, 0.5, 0.1888], ["N", 0.1667, 0.8333, 0.1888], ["N", 0.0, 0.0, 0.1888], ["N", 0.1667, 0.3333, 0.1888], ["N", 0.3333, 0.6667, 0.1888], ["N", 0.3333, 0.1667, 0.1888], ["N", 0.5, 0.5, 0.1888], ["N", 0.6667, 0.8333, 0.1888], ["N", 0.5, 0.0, 0.1888], ["N", 0.6667, 0.3333, 0.1888], ["N", 0.8333, 0.6667, 0.1888], ["N", 0.8333, 0.1667, 0.1888], ["Ga", 0.0, 0.5, 0.2327], ["Ga", 0.1667, 0.8333, 0.2327], ["Ga", 0.0, 0.0, 0.2327], ["Ga", 0.1667, 0.3333, 0.2327], ["Ga", 0.3333, 0.6667, 0.2327], ["Ga", 0.3333, 0.1667, 0.2327], ["Ga", 0.5, 0.5, 0.2327], ["Ga", 0.6667, 0.8333, 0.2327], ["Ga", 0.5, 0.0, 0.2327], ["Ga", 0.6667, 0.3333, 0.2327], ["Ga", 0.8333, 0.6667, 0.2327], ["Ga", 0.8333, 0.1667, 0.2327], ["N", 0.1667, 0.6667, 0.247], ["N", 0.3333, 1.0, 0.247], ["N", 0.1667, 0.1667, 0.247], ["N", 0.3333, 0.5, 0.247], ["N", 0.5, 0.8333, 0.247], ["N", 0.5, 0.3333, 0.247], ["N", 0.6667, 0.6667, 0.247], ["N", 0.8333, 1.0, 0.247], ["N", 0.6667, 0.1667, 0.247], ["N", 0.8333, 0.5, 0.247], ["N", 0.0, 0.8333, 0.247], ["N", 1.0, 0.3333, 0.247], ["H", 0.3333, 1.0, 0.2698], ["H", 0.1667, 0.1667, 0.2698], ["H", 0.3333, 0.5, 0.2698], ["H", 0.5, 0.8333, 0.2698], ["H", 0.6667, 0.6667, 0.2698], ["H", 0.6667, 0.1667, 0.2698], ["H", 0.8333, 0.5, 0.2698], ["H", 0.0, 0.8333, 0.2698], ["H", 1.0, 0.3333, 0.2698], ["O", 0.3354, 0.1586, 0.6703], ["N", 0.8228, 0.8252, 0.722], ["O", 0.4757, 0.1715, 0.7219], ["Zr", 0.0755, 0.9591, 0.811], ["N", 0.7357, 0.7936, 0.8395], ["O", 0.8263, 0.6827, 0.9601], ["O", 0.4704, 0.9645, 0.7418], ["O", 0.8897, 0.4422, 0.8686], ["Zr", 0.3169, 0.5975, 0.8785], ["O", 0.4356, 0.6257, 0.8408], ["Zr", 0.6792, 0.4183, 0.8811], ["N", 0.7871, 0.6075, 0.9028], ["Zr", 0.3705, 0.8546, 0.9352], ["O", 0.8526, 0.1731, 0.9587], ["Zr", 0.1756, 0.1551, 0.6975], ["O", 0.1756, 0.8406, 0.9548], ["Zr", 0.7774, 0.9813, 0.8245], ["O", 0.783, 0.8549, 0.9044], ["N", 0.336, 0.1964, 0.955], ["Zr", 0.0452, 0.1851, 0.7688], ["O", 0.4817, 0.9839, 0.6698], ["N", 0.4001, 0.4885, 0.7913], ["O", 0.5874, 0.9626, 0.9109], ["O", 0.9768, 0.4876, 0.6666], ["N", 0.5279, 0.1667, 0.7849], ["O", 0.3505, 0.6996, 0.959], ["Zr", 0.5308, 0.8206, 0.7537], ["O", 0.0164, 0.1426, 0.7244], ["N", 0.0046, 0.0131, 0.8505], ["N", 0.6751, 0.5015, 0.7743], ["O", 0.5026, 0.3535, 0.9068], ["O", 0.2573, 0.7732, 0.7265], ["Zr", 0.4485, 0.9675, 0.8089], ["Zr", 0.2693, 0.5689, 0.8081], ["Zr", 0.5117, 0.3323, 0.692], ["O", 0.6472, 0.2392, 0.8466], ["O", 0.0159, 0.777, 0.8382], ["O", 0.1824, 0.4178, 0.9025], ["Zr", 0.3435, 0.3753, 0.9279], ["N", 0.6673, 0.3249, 0.6685], ["Zr", 0.8361, 0.0043, 0.6984], ["O", 0.6407, 0.9877, 0.7868], ["O", 0.2863, 0.6228, 0.6698], ["O", 0.6493, 0.2337, 0.9013], ["Zr", 0.3583, 0.9664, 0.7017], ["Zr", 0.6609, 0.1407, 0.7537], ["O", 0.6513, 0.511, 0.7162], ["Zr", 0.0685, 0.2016, 0.8705], ["Zr", 0.6436, 0.6742, 0.6923], ["Zr", 0.3412, 0.1226, 0.7624], ["O", 0.8228, 0.6818, 0.6683], ["N", 0.0055, 0.9979, 0.6728], ["Zr", 0.3062, 0.4826, 0.6992], ["Al", 0.8282, 0.297, 0.8437], ["O", 0.9231, 0.1773, 0.9039], ["N", 0.9175, 0.994, 0.788], ["Zr", 0.5043, 0.5071, 0.754], ["Zr", 0.0194, 0.3452, 0.9358], ["Zr", 0.6568, 0.6639, 0.9302], ["Zr", 0.9974, 0.5868, 0.8345], ["O", 0.5011, 0.028, 0.9613], ["Zr", 0.1282, 0.6307, 0.696], ["Zr", 0.521, 0.051, 0.8764], ["Zr", 0.7676, 0.0042, 0.9283], ["Zr", 0.6452, 0.3595, 0.808], ["N", 0.2159, 0.1717, 0.7901], ["N", 0.4846, 0.6502, 0.7238], ["O", 0.697, 0.9972, 0.7282], ["O", 0.3346, 0.7692, 0.8942], ["O", 0.1299, 0.4708, 0.7198], ["O", 0.7323, 0.5389, 0.8408], ["N", 0.485, 0.4969, 0.6702], ["O", 0.5905, 0.969, 0.8428], ["O", 0.8352, 0.1637, 0.6705], ["Al", 0.783, 0.5185, 0.7401], ["O", 0.6769, 0.3486, 0.9613], ["O", 0.2102, 0.3402, 0.8416], ["O", 0.0993, 0.6174, 0.788], ["O", 0.484, 0.3687, 0.8306], ["O", 0.6768, 0.8337, 0.9577], ["O", 0.1797, 0.3119, 0.6704], ["O", 0.5054, 0.5112, 0.9585], ["O", 0.3703, 0.0286, 0.9103], ["O", 0.6859, 0.8506, 0.6689], ["O", 0.046, 0.84, 0.9042], ["O", 0.1778, 0.3493, 0.9588], ["Zr", 0.1273, 0.7726, 0.7606], ["O", 0.4709, 0.5781, 0.9049], ["Zr", 0.1728, 0.024, 0.9298], ["Zr", 0.5224, 0.2086, 0.9383], ["N", 0.1614, 0.819, 0.6735], ["O", 0.3861, 0.7635, 0.7879], ["O", 0.1871, 0.9938, 0.7249], ["O", 0.6498, 0.7382, 0.7764], ["N", 0.9981, 0.5104, 0.9503], ["Zr", 0.9802, 0.8114, 0.6954], ["Al", 0.3198, 0.3256, 0.8152], ["Al", 0.8321, 0.8307, 0.7644], ["O", 0.8912, 0.1826, 0.8427], ["O", 0.3748, 0.0072, 0.8449], ["O", 0.1964, 0.1846, 0.9028], ["N", 0.1718, 0.5845, 0.8451], ["N", 0.968, 0.642, 0.7258], ["N", 0.2506, 0.9422, 0.7868], ["Zr", 0.8863, 0.8052, 0.8706], ["O", 0.9642, 0.7936, 0.777], ["N", 0.7883, 0.3502, 0.7344], ["Zr", 0.9641, 0.4195, 0.7674], ["O", 0.8715, 0.209, 0.7669], ["Zr", 0.9586, 0.6666, 0.933], ["Zr", 0.8245, 0.3272, 0.689], ["Zr", 0.5958, 0.6086, 0.8213], ["N", 0.3423, 0.3328, 0.7244], ["N", 0.8596, 0.4001, 0.8075], ["O", 0.1229, 0.3908, 0.782], ["O", 0.0179, 0.0061, 0.9558]]}, "structure_after_r2scan": {"lattice_angstrom": [[9.567, 5.524, 0.0], [-9.567, 5.524, 0.0], [0.0, 0.0, 44.652]], "sites_fractional": [["Ga", 0.9973, 0.4976, 0.6251], ["Ga", 0.1658, 0.8297, 0.6312], ["Ga", 0.9999, 0.9951, 0.6303], ["Ga", 0.1665, 0.3276, 0.6289], ["Ga", 0.3276, 0.6595, 0.629], ["Ga", 0.3318, 0.1603, 0.6277], ["Ga", 0.4948, 0.4956, 0.6285], ["Ga", 0.6662, 0.8328, 0.6273], ["Ga", 0.4978, 0.9954, 0.6294], ["Ga", 0.6653, 0.3291, 0.6272], ["Ga", 0.8306, 0.6639, 0.6269], ["Ga", 0.8319, 0.1619, 0.6279], ["N", 0.1654, 0.665, 0.6139], ["N", 0.3313, 0.9946, 0.6144], ["N", 0.1653, 0.1614, 0.6143], ["N", 0.3288, 0.4952, 0.6138], ["N", 0.496, 0.8274, 0.6149], ["N", 0.4972, 0.3291, 0.6139], ["N", 0.6631, 0.6639, 0.6138], ["N", 0.835, 0.9981, 0.6142], ["N", 0.6653, 0.1604, 0.6139], ["N", 0.8303, 0.4979, 0.6128], ["N", 0.0002, 0.8304, 0.6144], ["N", 0.9997, 0.3289, 0.6144], ["Ga", 0.1673, 0.6678, 0.5703], ["Ga", 0.3328, 0.9989, 0.5707], ["Ga", 0.1664, 0.1658, 0.5705], ["Ga", 0.3327, 0.4995, 0.5703], ["Ga", 0.4991, 0.8325, 0.5707], ["Ga", 0.4994, 0.3329, 0.5702], ["Ga", 0.666, 0.6661, 0.5701], ["Ga", 0.8343, 0.9999, 0.5703], ["Ga", 0.6661, 0.1654, 0.5702], ["Ga", 0.8326, 0.5001, 0.5695], ["Ga", 0.001, 0.8336, 0.5708], ["Ga", 0.0004, 0.3323, 0.5702], ["N", 0.0, 0.5, 0.5559], ["N", 0.1667, 0.8333, 0.5559], ["N", 0.0, 0.0, 0.5559], ["N", 0.1667, 0.3333, 0.5559], ["N", 0.3333, 0.6667, 0.5559], ["N", 0.3333, 0.1667, 0.5559], ["N", 0.5, 0.5, 0.5559], ["N", 0.6667, 0.8333, 0.5559], ["N", 0.5, 0.0, 0.5559], ["N", 0.6667, 0.3333, 0.5559], ["N", 0.8333, 0.6667, 0.5559], ["N", 0.8333, 0.1667, 0.5559], ["Ga", 0.0, 0.5, 0.512], ["Ga", 0.1667, 0.8333, 0.512], ["Ga", 0.0, 0.0, 0.512], ["Ga", 0.1667, 0.3333, 0.512], ["Ga", 0.3333, 0.6667, 0.512], ["Ga", 0.3333, 0.1667, 0.512], ["Ga", 0.5, 0.5, 0.512], ["Ga", 0.6667, 0.8333, 0.512], ["Ga", 0.5, 0.0, 0.512], ["Ga", 0.6667, 0.3333, 0.512], ["Ga", 0.8333, 0.6667, 0.512], ["Ga", 0.8333, 0.1667, 0.512], ["N", 0.1667, 0.6667, 0.4977], ["N", 0.3333, 1.0, 0.4977], ["N", 0.1667, 0.1667, 0.4977], ["N", 0.3333, 0.5, 0.4977], ["N", 0.5, 0.8333, 0.4977], ["N", 0.5, 0.3333, 0.4977], ["N", 0.6667, 0.6667, 0.4977], ["N", 0.8333, 1.0, 0.4977], ["N", 0.6667, 0.1667, 0.4977], ["N", 0.8333, 0.5, 0.4977], ["N", 0.0, 0.8333, 0.4977], ["N", 1.0, 0.3333, 0.4977], ["Ga", 0.1667, 0.6667, 0.4539], ["Ga", 0.3333, 1.0, 0.4539], ["Ga", 0.1667, 0.1667, 0.4539], ["Ga", 0.3333, 0.5, 0.4539], ["Ga", 0.5, 0.8333, 0.4539], ["Ga", 0.5, 0.3333, 0.4539], ["Ga", 0.6667, 0.6667, 0.4539], ["Ga", 0.8333, 1.0, 0.4539], ["Ga", 0.6667, 0.1667, 0.4539], ["Ga", 0.8333, 0.5, 0.4539], ["Ga", 0.0, 0.8333, 0.4539], ["Ga", 1.0, 0.3333, 0.4539], ["N", 0.0, 0.5, 0.4395], ["N", 0.1667, 0.8333, 0.4395], ["N", 0.0, 0.0, 0.4395], ["N", 0.1667, 0.3333, 0.4395], ["N", 0.3333, 0.6667, 0.4395], ["N", 0.3333, 0.1667, 0.4395], ["N", 0.5, 0.5, 0.4395], ["N", 0.6667, 0.8333, 0.4395], ["N", 0.5, 0.0, 0.4395], ["N", 0.6667, 0.3333, 0.4395], ["N", 0.8333, 0.6667, 0.4395], ["N", 0.8333, 0.1667, 0.4395], ["Ga", 0.0, 0.5, 0.3957], ["Ga", 0.1667, 0.8333, 0.3957], ["Ga", 0.0, 0.0, 0.3957], ["Ga", 0.1667, 0.3333, 0.3957], ["Ga", 0.3333, 0.6667, 0.3957], ["Ga", 0.3333, 0.1667, 0.3957], ["Ga", 0.5, 0.5, 0.3957], ["Ga", 0.6667, 0.8333, 0.3957], ["Ga", 0.5, 0.0, 0.3957], ["Ga", 0.6667, 0.3333, 0.3957], ["Ga", 0.8333, 0.6667, 0.3957], ["Ga", 0.8333, 0.1667, 0.3957], ["N", 0.1667, 0.6667, 0.3814], ["N", 0.3333, 1.0, 0.3814], ["N", 0.1667, 0.1667, 0.3814], ["N", 0.3333, 0.5, 0.3814], ["N", 0.5, 0.8333, 0.3814], ["N", 0.5, 0.3333, 0.3814], ["N", 0.6667, 0.6667, 0.3814], ["N", 0.8333, 1.0, 0.3814], ["N", 0.6667, 0.1667, 0.3814], ["N", 0.8333, 0.5, 0.3814], ["N", 0.0, 0.8333, 0.3814], ["N", 1.0, 0.3333, 0.3814], ["H", 0.3333, 1.0, 0.3585], ["H", 0.1667, 0.1667, 0.3585], ["H", 0.3333, 0.5, 0.3585], ["H", 0.5, 0.8333, 0.3585], ["H", 0.6667, 0.6667, 0.3585], ["H", 0.6667, 0.1667, 0.3585], ["H", 0.8333, 0.5, 0.3585], ["H", 0.0, 0.8333, 0.3585], ["H", 1.0, 0.3333, 0.3585], ["Ga", 0.0011, 0.5058, 0.9956], ["Ga", 0.1701, 0.837, 0.9988], ["Ga", 0.0032, 0.0035, 0.9979], ["Ga", 0.1696, 0.3371, 0.0012], ["Ga", 0.3361, 0.6707, 0.0001], ["Ga", 0.3341, 0.1741, 0.9981], ["Ga", 0.5015, 0.5013, 0.0007], ["Ga", 0.6676, 0.8352, 0.0002], ["Ga", 0.5028, 0.0066, 0.0025], ["Ga", 0.6714, 0.3399, 0.0022], ["Ga", 0.8335, 0.6707, 0.0022], ["Ga", 0.8355, 0.1697, 0.0008], ["N", 0.1669, 0.669, 0.0132], ["N", 0.3325, 0.005, 0.0141], ["N", 0.1667, 0.1694, 0.0142], ["N", 0.3359, 0.5042, 0.0145], ["N", 0.5036, 0.8383, 0.0148], ["N", 0.5008, 0.336, 0.0151], ["N", 0.6664, 0.6693, 0.0149], ["N", 0.8363, 0.0018, 0.0137], ["N", 0.6716, 0.1714, 0.0154], ["N", 0.8397, 0.5067, 0.0146], ["N", 0.0039, 0.8378, 0.0137], ["N", 0.0022, 0.3401, 0.0133], ["Ga", 0.1658, 0.6665, 0.0572], ["Ga", 0.3323, 0.0007, 0.0578], ["Ga", 0.1668, 0.1666, 0.0577], ["Ga", 0.3338, 0.5007, 0.0581], ["Ga", 0.5006, 0.8337, 0.0582], ["Ga", 0.4993, 0.3331, 0.0582], ["Ga", 0.6662, 0.6668, 0.0584], ["Ga", 0.8342, 0.0001, 0.0576], ["Ga", 0.6676, 0.1672, 0.0587], ["Ga", 0.8353, 0.501, 0.0581], ["Ga", 0.0014, 0.8347, 0.0576], ["Ga", 0.0004, 0.3353, 0.0575], ["N", 0.0, 0.5, 0.0725], ["N", 0.1667, 0.8333, 0.0725], ["N", 0.0, 0.0, 0.0725], ["N", 0.1667, 0.3333, 0.0725], ["N", 0.3333, 0.6667, 0.0725], ["N", 0.3333, 0.1667, 0.0725], ["N", 0.5, 0.5, 0.0725], ["N", 0.6667, 0.8333, 0.0725], ["N", 0.5, 0.0, 0.0725], ["N", 0.6667, 0.3333, 0.0725], ["N", 0.8333, 0.6667, 0.0725], ["N", 0.8333, 0.1667, 0.0725], ["Ga", 0.0, 0.5, 0.1163], ["Ga", 0.1667, 0.8333, 0.1163], ["Ga", 0.0, 0.0, 0.1163], ["Ga", 0.1667, 0.3333, 0.1163], ["Ga", 0.3333, 0.6667, 0.1163], ["Ga", 0.3333, 0.1667, 0.1163], ["Ga", 0.5, 0.5, 0.1163], ["Ga", 0.6667, 0.8333, 0.1163], ["Ga", 0.5, 0.0, 0.1163], ["Ga", 0.6667, 0.3333, 0.1163], ["Ga", 0.8333, 0.6667, 0.1163], ["Ga", 0.8333, 0.1667, 0.1163], ["N", 0.1667, 0.6667, 0.1307], ["N", 0.3333, 1.0, 0.1307], ["N", 0.1667, 0.1667, 0.1307], ["N", 0.3333, 0.5, 0.1307], ["N", 0.5, 0.8333, 0.1307], ["N", 0.5, 0.3333, 0.1307], ["N", 0.6667, 0.6667, 0.1307], ["N", 0.8333, 1.0, 0.1307], ["N", 0.6667, 0.1667, 0.1307], ["N", 0.8333, 0.5, 0.1307], ["N", 0.0, 0.8333, 0.1307], ["N", 1.0, 0.3333, 0.1307], ["Ga", 0.1667, 0.6667, 0.1745], ["Ga", 0.3333, 1.0, 0.1745], ["Ga", 0.1667, 0.1667, 0.1745], ["Ga", 0.3333, 0.5, 0.1745], ["Ga", 0.5, 0.8333, 0.1745], ["Ga", 0.5, 0.3333, 0.1745], ["Ga", 0.6667, 0.6667, 0.1745], ["Ga", 0.8333, 1.0, 0.1745], ["Ga", 0.6667, 0.1667, 0.1745], ["Ga", 0.8333, 0.5, 0.1745], ["Ga", 0.0, 0.8333, 0.1745], ["Ga", 1.0, 0.3333, 0.1745], ["N", 0.0, 0.5, 0.1888], ["N", 0.1667, 0.8333, 0.1888], ["N", 0.0, 0.0, 0.1888], ["N", 0.1667, 0.3333, 0.1888], ["N", 0.3333, 0.6667, 0.1888], ["N", 0.3333, 0.1667, 0.1888], ["N", 0.5, 0.5, 0.1888], ["N", 0.6667, 0.8333, 0.1888], ["N", 0.5, 0.0, 0.1888], ["N", 0.6667, 0.3333, 0.1888], ["N", 0.8333, 0.6667, 0.1888], ["N", 0.8333, 0.1667, 0.1888], ["Ga", 0.0, 0.5, 0.2327], ["Ga", 0.1667, 0.8333, 0.2327], ["Ga", 0.0, 0.0, 0.2327], ["Ga", 0.1667, 0.3333, 0.2327], ["Ga", 0.3333, 0.6667, 0.2327], ["Ga", 0.3333, 0.1667, 0.2327], ["Ga", 0.5, 0.5, 0.2327], ["Ga", 0.6667, 0.8333, 0.2327], ["Ga", 0.5, 0.0, 0.2327], ["Ga", 0.6667, 0.3333, 0.2327], ["Ga", 0.8333, 0.6667, 0.2327], ["Ga", 0.8333, 0.1667, 0.2327], ["N", 0.1667, 0.6667, 0.247], ["N", 0.3333, 1.0, 0.247], ["N", 0.1667, 0.1667, 0.247], ["N", 0.3333, 0.5, 0.247], ["N", 0.5, 0.8333, 0.247], ["N", 0.5, 0.3333, 0.247], ["N", 0.6667, 0.6667, 0.247], ["N", 0.8333, 1.0, 0.247], ["N", 0.6667, 0.1667, 0.247], ["N", 0.8333, 0.5, 0.247], ["N", 0.0, 0.8333, 0.247], ["N", 1.0, 0.3333, 0.247], ["H", 0.3333, 1.0, 0.2698], ["H", 0.1667, 0.1667, 0.2698], ["H", 0.3333, 0.5, 0.2698], ["H", 0.5, 0.8333, 0.2698], ["H", 0.6667, 0.6667, 0.2698], ["H", 0.6667, 0.1667, 0.2698], ["H", 0.8333, 0.5, 0.2698], ["H", 0.0, 0.8333, 0.2698], ["H", 1.0, 0.3333, 0.2698], ["O", 0.3362, 0.154, 0.6706], ["N", 0.8225, 0.8207, 0.7221], ["O", 0.4751, 0.1707, 0.7226], ["Zr", 0.0723, 0.9545, 0.8117], ["N", 0.7331, 0.7915, 0.8402], ["O", 0.8258, 0.6783, 0.9605], ["O", 0.473, 0.9616, 0.7409], ["O", 0.8894, 0.44, 0.8688], ["Zr", 0.3162, 0.5924, 0.878], ["O", 0.4358, 0.6215, 0.8407], ["Zr", 0.6743, 0.4124, 0.8805], ["N", 0.7827, 0.6013, 0.9031], ["Zr", 0.3688, 0.8515, 0.9351], ["O", 0.8533, 0.1696, 0.9591], ["Zr", 0.1755, 0.1534, 0.6977], ["O", 0.1745, 0.8384, 0.9555], ["Zr", 0.7747, 0.9786, 0.8247], ["O", 0.7798, 0.8482, 0.905], ["N", 0.3345, 0.1928, 0.9554], ["Zr", 0.0445, 0.1809, 0.7691], ["O", 0.4827, 0.9817, 0.6702], ["N", 0.4, 0.4819, 0.7915], ["O", 0.5847, 0.9593, 0.9114], ["O", 0.9778, 0.4866, 0.6668], ["N", 0.5261, 0.1617, 0.7853], ["O", 0.3512, 0.7011, 0.9599], ["Zr", 0.5307, 0.8177, 0.7535], ["O", 0.0152, 0.1359, 0.7246], ["N", 0.0033, 0.0075, 0.8514], ["N", 0.6745, 0.4974, 0.7746], ["O", 0.5021, 0.3521, 0.9074], ["O", 0.2558, 0.7715, 0.7267], ["Zr", 0.4463, 0.9619, 0.8092], ["Zr", 0.2696, 0.564, 0.8077], ["Zr", 0.5114, 0.3281, 0.6921], ["O", 0.6465, 0.2362, 0.8467], ["O", 0.0143, 0.7731, 0.8392], ["O", 0.1807, 0.4146, 0.9029], ["Zr", 0.3406, 0.3713, 0.928], ["N", 0.6685, 0.3224, 0.6691], ["Zr", 0.8354, 0.0014, 0.6983], ["O", 0.6383, 0.9841, 0.7872], ["O", 0.2876, 0.6208, 0.6699], ["O", 0.6479, 0.2304, 0.9013], ["Zr", 0.3587, 0.9657, 0.7019], ["Zr", 0.6608, 0.137, 0.7539], ["O", 0.6493, 0.5059, 0.7165], ["Zr", 0.067, 0.1973, 0.8705], ["Zr", 0.6435, 0.6703, 0.6923], ["Zr", 0.3385, 0.117, 0.7632], ["O", 0.8231, 0.6786, 0.6686], ["N", 0.0045, 0.994, 0.6732], ["Zr", 0.3059, 0.4799, 0.6996], ["Al", 0.8276, 0.2948, 0.8439], ["O", 0.9229, 0.172, 0.9044], ["N", 0.9169, 0.9907, 0.7884], ["Zr", 0.5053, 0.505, 0.7543], ["Zr", 0.0176, 0.3428, 0.9357], ["Zr", 0.6538, 0.6592, 0.9304], ["Zr", 0.9981, 0.5846, 0.8345], ["O", 0.4997, 0.0257, 0.9615], ["Zr", 0.131, 0.6302, 0.6959], ["Zr", 0.5197, 0.0463, 0.8764], ["Zr", 0.7665, 0.0003, 0.9281], ["Zr", 0.6445, 0.3552, 0.8078], ["N", 0.2143, 0.1664, 0.7914], ["N", 0.4846, 0.6459, 0.7239], ["O", 0.7019, 0.9946, 0.7293], ["O", 0.3319, 0.7621, 0.8946], ["O", 0.1308, 0.4699, 0.72], ["O", 0.7332, 0.5393, 0.841], ["N", 0.4854, 0.4928, 0.6708], ["O", 0.5895, 0.9645, 0.8434], ["O", 0.8358, 0.1627, 0.6709], ["Al", 0.7812, 0.513, 0.7401], ["O", 0.6717, 0.3424, 0.9619], ["O", 0.213, 0.3383, 0.8424], ["O", 0.0987, 0.6145, 0.788], ["O", 0.4862, 0.3667, 0.8314], ["O", 0.6773, 0.8316, 0.9582], ["O", 0.1797, 0.3094, 0.6706], ["O", 0.5023, 0.5082, 0.9592], ["O", 0.3679, 0.0244, 0.9106], ["O", 0.6849, 0.8468, 0.6692], ["O", 0.0413, 0.8358, 0.905], ["O", 0.1757, 0.348, 0.9592], ["Zr", 0.1249, 0.7698, 0.7605], ["O", 0.4679, 0.5743, 0.9057], ["Zr", 0.1703, 0.0197, 0.9297], ["Zr", 0.5207, 0.2049, 0.938], ["N", 0.162, 0.8173, 0.6739], ["O", 0.387, 0.7591, 0.7877], ["O", 0.186, 0.9901, 0.7253], ["O", 0.6504, 0.7338, 0.7765], ["N", 0.9971, 0.5075, 0.9514], ["Zr", 0.9803, 0.8089, 0.6956], ["Al", 0.3205, 0.3214, 0.8159], ["Al", 0.8328, 0.8287, 0.7644], ["O", 0.8887, 0.1788, 0.8436], ["O", 0.372, 0.9993, 0.8454], ["O", 0.195, 0.1819, 0.9034], ["N", 0.172, 0.5804, 0.8448], ["N", 0.967, 0.6358, 0.7263], ["N", 0.2508, 0.9376, 0.7873], ["Zr", 0.881, 0.7966, 0.8709], ["O", 0.9624, 0.7895, 0.7776], ["N", 0.7883, 0.3458, 0.7349], ["Zr", 0.9638, 0.4166, 0.7678], ["O", 0.8715, 0.2061, 0.7675], ["Zr", 0.9548, 0.6605, 0.9328], ["Zr", 0.8273, 0.3273, 0.6896], ["Zr", 0.598, 0.6066, 0.821], ["N", 0.3384, 0.3286, 0.7247], ["N", 0.8582, 0.3971, 0.808], ["O", 0.121, 0.3857, 0.7831], ["O", 0.0191, 0.0031, 0.9566]]}, "definitions": "The barrier for holes is the channel's valence edge less the insulator's, and that for electrons is the insulator's conduction edge less the channel's. By our own rule, the glass's valence edge passes over one filled level for every 20 anions, which in oxides usually puts it 0.2 to 0.7 eV under the highest, and with nitrogen can put it further. Its conduction edge passes over up to as many empty levels that are spread over fewer than ten atoms.", "run_times": ["r²SCAN and HSE06 on the channel's crystal (4 atoms): 11 s on 16 vCPUs (Intel Xeon).", "melt, quench and vibrations of the glass with PET-MAD, 6 runs (105 atoms): 1,179 to 2,514 s each on 4 vCPUs (AMD EPYC, Intel Xeon).", "r²SCAN relaxation of the glass in the DFT code, 6 runs (105 atoms): 302 to 735 s each on 16 vCPUs (AMD EPYC, Intel Xeon).", "levels of the glass in the DFT code, once with HSE06 and twice with dielectric-dependent PBE0, 6 runs (105 atoms): 229 to 578 s each on 16 vCPUs (AMD EPYC, Intel Xeon).", "melt and quench of the insulator on the channel with PET-MAD, 10 runs (284 atoms): 726 to 1,392 s each on 16 vCPUs (AMD EPYC, Intel Xeon).", "r²SCAN relaxation of the stack in the DFT code, 10 runs (374 atoms): 342 to 961 s each on 16 vCPUs (AMD EPYC, Intel Xeon)."]}